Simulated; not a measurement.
{"series": "Films of NbPd3 (space group I4/mmm) with diffuse faces", "what_changes": "the face and the current's direction", "about": "These values are gathered from the members' own records, and the series may have further members that aren't given here. A pair of members is compared in the methods that have both. The methods disagree on it if two put it in opposite orders, each by more than any stated margin, and it's otherwise too close to tell if one is within that margin. Signs are counted likewise. A percentage is null where the mean size is within the margin. Agreement between methods doesn't show that they're right.", "quantities": [{"quantity": "the resistivity at 10 nm and 295 K, in µΩ cm", "methods_and_checks": ["Plane-wave PAW DFT, on perfect crystals, each at its functional's own 0 K lattice. Each film or square line is a flawless single crystal at 295 K, with the bulk's bands, and with walls that are assumed to scatter every electron diffusely. Grain boundaries, liners, surface states and confinement are left out, so the narrowest widths only show that model's limit. It's solved in the relaxation-time approximation, in which each state takes the transport time of the nearest patch of the Fermi surface in the bulk's full Boltzmann solution for scattering by phonons. A mean is over 192 evenly spread orientations, as for long grains in series. This model passed its lab check on elemental metals' films. With diffuse faces the main method differed from 16 measured rises in resistivity of thin single-crystal films, of 6 elemental metals and nearly all from one laboratory, by 39% on average (12 too low), where our limit for passing is 50%, and gave about half of the one magnet's. It differed from 12 less certain values by a factor of 1.5 on average. An earlier study of this model missed a stricter limit on more films. Lines are unchecked. No compound has a firm check. The indices count a conventional cell whose a, b and c are 3.90, 3.90 and 8.03 Å."], "members": [{"member": "(001), with the current along [100]", "r²SCAN": 16.8, "PBEsol": 16.5, "RPBE": 18.0, "r²SCAN with spin–orbit coupling": 16.9}, {"member": "(001), with the current at right angles to [100]", "r²SCAN": 16.8, "PBEsol": 16.5, "RPBE": 18.0, "r²SCAN with spin–orbit coupling": 16.9}, {"member": "(100), with the current along [010]", "r²SCAN": 16.1, "PBEsol": 15.6, "RPBE": 17.4, "r²SCAN with spin–orbit coupling": 16.2}, {"member": "(100), with the current at right angles to [010]", "r²SCAN": 31.9, "PBEsol": 28.8, "RPBE": 35.1, "r²SCAN with spin–orbit coupling": 31.8}, {"member": "(110), with the current along [1-11]", "r²SCAN": 28.0, "PBEsol": 25.7, "RPBE": 30.6, "r²SCAN with spin–orbit coupling": 28.0}, {"member": "(110), with the current at right angles to [1-11]", "r²SCAN": 23.2, "PBEsol": 21.8, "RPBE": 25.0, "r²SCAN with spin–orbit coupling": 23.2}, {"member": "(101), with the current along [010]", "r²SCAN": 16.0, "PBEsol": 15.6, "RPBE": 17.3, "r²SCAN with spin–orbit coupling": 16.1}, {"member": "(101), with the current at right angles to [010]", "r²SCAN": 27.8, "PBEsol": 25.3, "RPBE": 30.6, "r²SCAN with spin–orbit coupling": 27.8}, {"member": "(111), with the current along [1-10]", "r²SCAN": 18.5, "PBEsol": 18.0, "RPBE": 19.7, "r²SCAN with spin–orbit coupling": 18.6}, {"member": "(111), with the current at right angles to [1-10]", "r²SCAN": 30.0, "PBEsol": 27.1, "RPBE": 32.9, "r²SCAN with spin–orbit coupling": 29.9}], "agreement": {"margin": 0.2, "all methods": {"on_each_member's_sign": {"agree": 10, "disagree": 0}, "on_each_pair's_order": {"agree": 42, "disagree": 0, "too_close_to_tell": 3}}, "PBEsol against r²SCAN": {"on_each_member's_sign": {"agree": 10, "disagree": 0}, "on_each_pair's_order": {"agree": 42, "disagree": 0, "too_close_to_tell": 3}, "mean_difference": -1.42, "mean_absolute_difference_as_percent_of_the_mean_size": 6.3, "mean_absolute_difference_in_changes_between_members_as_percent_of_their_mean_size": 18.0}, "RPBE against r²SCAN": {"on_each_member's_sign": {"agree": 10, "disagree": 0}, "on_each_pair's_order": {"agree": 42, "disagree": 0, "too_close_to_tell": 3}, "mean_difference": 1.95, "mean_absolute_difference_as_percent_of_the_mean_size": 8.7, "mean_absolute_difference_in_changes_between_members_as_percent_of_their_mean_size": 12.7}, "r²SCAN with spin–orbit coupling against r²SCAN": {"on_each_member's_sign": {"agree": 10, "disagree": 0}, "on_each_pair's_order": {"agree": 42, "disagree": 0, "too_close_to_tell": 3}, "mean_difference": 0.03, "mean_absolute_difference_as_percent_of_the_mean_size": 0.3, "mean_absolute_difference_in_changes_between_members_as_percent_of_their_mean_size": 1.2}}}]}